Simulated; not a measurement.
{"formula": "KZn2(BO3)Cl2", "space_group": "R32", "property": "point defect", "of": {"defect": "O vacancy"}, "method": {"name": "DD-RSH-CAM supercell at one k-point, with the atoms held where r²SCAN left them after a search in PBEsol, and corrected for its size", "program": "VASP 6.6.1, with our DFT code for the band gap and the permittivities, and pydefect 0.10.1 for the correction", "known_error": "Seven anion vacancies' levels were 0.2 eV from measured ones on average."}, "notes": ["Charges from +2 to 0 were calculated, in a supercell of 54 atoms whose images lie 9.9 Å apart. There, at one mean-value k-point, away from Γ, VASP relaxed five defect structures with PBEsol, and then, with r²SCAN, the best at each charge that the defect held. A relaxation stops, often at its first step in the second functional, once it is predicted to gain under 4 meV more in the first or 8 meV in the second, and that gain is counted. One that runs out of steps may have up to 50 meV left. The size correction (after Kumagai and Oba) uses a static permittivity of 4.6 to 5.6 by axis.", "In our tests on nine oxides of Zn, Cd or main-group metals, DD-RSH-CAM's gap was always wider than the measured one, by 0.7 eV on average. So this gap may be too wide, and levels may lie nearer one edge or both than is given.", "The remaining notes are on the crystal's structure and ground state.", "The gap in r²SCAN is typically 20 to 30% too narrow, by our tests."], "caution": "Some of these results are doubtful; see the notes after them.", "structure": {"cell": {"a": 4.948, "c": 26.383}, "sites": [["K", "3a", 0, 0, 0], ["Zn", "6c", 0, 0, 0.1944], ["B", "3b", 0, 0, 0.5], ["O", "9e", 0.2774, 0, 0.5], ["Cl", "6c", 0, 0, 0.2798]], "relaxed_in": "r²SCAN", "starting_structure": "a calculated one from the Materials Project"}, "values": {"host_band_gap_eV": 8.68, "stable_charges": [2, 0], "further_charges_may_be_stable": true, "transition_levels": [{"charges": "+2/0", "above_valence_band_eV": 4.59, "below_conduction_band_eV": 4.08}]}, "ground_state": {"method": "r²SCAN", "program": "our DFT code", "energy_above_hull_meV_per_atom": 0, "magnetic_order": "none"}, "notes_on_the_results": {"notes": ["VASP then ran DD-RSH-CAM on three of the defect's structures and on the perfect cell, with the atoms held. Those are the states that were stable in r²SCAN or might become so, and the hybrid hasn't tested any other charge. The valence-band top is the perfect cell's highest level, moved by r²SCAN's step from its k-point to the true top, and the gap of 8.7 eV is DD-RSH-CAM's by our DFT code. DD-RSH-CAM's share of exact exchange falls from 100% at short range to 42% at long range, which is the inverse of the crystal's electronic permittivity, and is half way between at 0.4 Å.", "As the Fermi level rises through the gap, the defect's charge goes from +2 to 0. (+2/0) lies 4.59 eV above the valence-band top and 4.08 eV below the conduction-band bottom. It takes more than one electron at once (negative U), and there the charge +1 lies 0.40 eV higher. No negative state was found to be stable in the gap.", "Counting from the valence-band top, the study from r²SCAN's energies, in HSE06's gap of 5.6 eV, has (+2/0) at 2.22 eV. That puts (+2/0) 3.37 eV below HSE06's conduction-band bottom.", "At a charge of +2, its nearest B (at first 1.37 Å away) moves about 0.6 Å outwards. At a charge of 0, its nearest B (at first 1.37 Å away) moves about 0.15 Å inwards.", "At a charge of 0, DD-RSH-CAM leaves a force of 0.9 eV/Å, net of any in the perfect cell, on an atom, so that state might gain up to some tenths of an eV by relaxing.", "No run was made at a negative charge, since the search stops where PBEsol shows no level of the defect's own for more electrons, so such a state isn't ruled out.", "The study in r²SCAN has these doubts, which the hybrid hasn't tested. With the Fermi level at the valence-band top, Cl on O's site and a distant vacancy of Cl together cost 0.6 eV less, so there this vacancy may turn into such a pair."]}, "run_times": {"this_property": ["Our DFT code, r²SCAN DFPT permittivity and Born charges with their ground state (9 atoms, 50 k-points, further k-points of its own for the field's response): 7 s on 16 vCPUs (AMD EPYC).", "Our DFT code, RPA@r²SCAN dielectric matrix at one q-point with its ground state (9 atoms, 4 k-points, 778 empty bands, 150 eV screening cutoff): 8 s on 16 vCPUs (AMD EPYC).", "Our DFT code, DD-RSH-CAM single point (9 atoms, 32 k-points): 33 s on 16 vCPUs (Intel Xeon).", "Our DFT code, DD-RSH-CAM's screened stand-in single point with band energies (9 atoms, 32 k-points, bands at 1 k-point): 23 s on 16 vCPUs (AMD EPYC).", "Our DFT code, r²SCAN single point (9 atoms, 50 k-points): 5 s on 4 vCPUs (AMD EPYC).", "Our DFT code, HSE06 single point with band energies (9 atoms, 32 k-points, bands at 1 k-point): 23 s on 16 vCPUs (AMD EPYC).", "Our DFT code, r²SCAN single point with band energies (9 atoms, 108 k-points, bands at 4 k-points): 5 s on 4 vCPUs (AMD EPYC).", "Our DFT code, r²SCAN DFPT Γ-point phonons, permittivity and Born charges with their ground state (9 atoms, 50 k-points, further k-points of its own for the field's response): 16 s on 16 vCPUs (AMD EPYC).", "pydefect, finite-size charge corrections, 8 runs: 2 to 3 s each on 4 vCPUs, summing to 18 s.", "Its runs, timed or not, include those on the perfect crystal, and the semilocal search for the defect's structures."]}}